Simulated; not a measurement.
{"formula": "Cd4Te2SeS", "space_group": "I-42m", "property": "Bader charges", "method": {"name": "r²SCAN+rVV10, with Bader's analysis of the density", "program": "our DFT code", "known_error": "In our tests on over 100 crystals, our DFT code's and VASP's mean charges of an element differed by 0.01 e in the median, and by about 0.3 e at most, in perchlorates, where our DFT code's match a calculation with all the electrons."}, "notes": ["A Bader charge is not an oxidation state: in a salt it's usually smaller, and in an alloy it also counts how the atoms share the space.", "Our own script averages the atoms' charges, and gives any maximum of the density on a bond between two like atoms of a non-metal or metalloid to those atoms.", "The values leave out spin–orbit coupling.", "The remaining notes are on the crystal's structure and ground state.", "Without spin–orbit coupling, a narrow gap in r²SCAN+rVV10 of a compound of Sb, Te, Hg or Tl can be too wide as well as too narrow.", "With spin–orbit coupling a gap in r²SCAN+rVV10 is usually too narrow, so it needn't be nearer the real one than the gap without."], "structure": {"cell": {"a": 6.262, "c": 12.422}, "sites": [["Cd", "8i", 0.2426, 0.2426, 0.3871], ["Te", "4d", 0, 0.5, 0.25], ["Se", "2a", 0, 0, 0], ["S", "2b", 0, 0, 0.5]], "relaxed_in": "r²SCAN+rVV10", "starting_structure": "a calculated one from the Alexandria database"}, "values": {"mean_charges_e": {"Cd": 0.74, "Te": -0.61, "Se": -0.82, "S": -0.93}, "mean_basin_volumes_Å3": {"Cd": 22.9, "Te": 42.9, "Se": 35.4, "S": 30.8}}, "ground_state": {"method": "r²SCAN+rVV10", "program": "our DFT code", "energy_above_hull_meV_per_atom": 26, "magnetic_order": "none"}, "run_times": {"this_property": ["Our DFT code, r²SCAN+rVV10 single point with Bader charges (8 atoms, 147 k-points): 25 s on 4 vCPUs (AMD EPYC)."]}}